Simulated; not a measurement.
{"material": "amorphous Ge₂₆Te₇₄", "nominal_atomic_percent": {"Ge": 26.0, "Te": 74.0}, "how_its_cells_were_made": "A learned potential (a NEP) cooled 6 melts of about 100 atoms (starting temperature 1200 K) at 0.7 K/ps, under 0.3 GPa, and another, PET-MAD, annealed them. VASP, in r²SCAN+rVV10 without spin, then relaxed each glass's atoms and volume at 0 K. The melts were cooled under a load, which was chosen to bring six trial glasses near their measured densities. So fast a quench leaves more disorder than a real glass has, and the composition may really crystallise or unmix.", "cell": "Number 5 of 6. One cell's values scatter about the glass's.", "atoms_in_the_cell": {"Ge": 26, "Te": 74}, "structure": {"method": "A learned potential's quench, last relaxed in r²SCAN+rVV10 by our DFT code.", "cubic_cell_side_angstrom": 15.12, "positions_angstrom": {"Ge": [[11.43, 6.41, 14.56], [13.32, 12.42, 5.91], [2.8, 14.11, 2.23], [2.73, 11.33, 0.34], [0.13, 6.03, 4.09], [4.4, 8.24, 11.98], [1.24, 9.55, 11.86], [5.21, 1.58, 0.27], [13.35, 6.0, 6.94], [9.52, 1.64, 6.84], [13.88, 8.31, 1.45], [8.25, 4.84, 8.68], [10.1, 14.09, 0.66], [0.58, 14.66, 11.28], [4.01, 5.62, 14.96], [12.75, 8.83, 5.15], [11.81, 10.55, 14.37], [8.06, 7.91, 10.79], [10.01, 11.02, 2.28], [0.24, 9.3, 8.3], [13.88, 2.23, 13.09], [10.4, 2.79, 14.7], [4.12, 14.65, 9.53], [13.48, 3.57, 1.52], [2.01, 1.53, 11.35], [9.36, 11.65, 11.58]], "Te": [[13.42, 0.8, 10.92], [14.07, 5.83, 0.04], [7.4, 9.45, 8.81], [6.26, 13.18, 9.28], [8.74, 9.37, 12.88], [12.09, 12.63, 1.51], [1.17, 3.31, 13.06], [2.89, 8.53, 9.88], [1.85, 2.58, 8.91], [10.93, 3.67, 1.97], [8.43, 12.18, 0.14], [8.04, 3.67, 14.23], [9.58, 4.2, 6.5], [7.48, 13.49, 11.82], [11.7, 12.44, 12.36], [12.61, 13.48, 8.21], [1.82, 13.21, 9.45], [2.63, 1.15, 0.85], [2.54, 7.4, 13.64], [13.91, 1.24, 0.4], [4.34, 0.56, 11.94], [11.83, 3.89, 12.76], [12.79, 8.49, 7.77], [11.36, 0.84, 5.16], [2.84, 11.82, 12.83], [7.56, 2.59, 9.86], [14.11, 14.22, 4.09], [3.26, 14.84, 4.75], [7.23, 0.63, 6.14], [11.73, 8.15, 12.42], [2.98, 8.93, 1.42], [8.49, 6.21, 0.15], [0.81, 12.48, 1.7], [4.63, 3.56, 13.53], [9.97, 6.27, 10.12], [9.12, 0.38, 2.64], [6.69, 6.11, 5.28], [9.87, 1.22, 9.41], [3.13, 8.83, 5.86], [6.02, 6.45, 1.63], [12.26, 6.29, 4.52], [0.44, 11.11, 6.22], [4.22, 1.61, 7.9], [8.48, 13.28, 6.24], [8.85, 7.83, 4.93], [6.96, 9.76, 4.04], [14.68, 11.0, 10.28], [6.21, 3.27, 2.26], [13.09, 1.0, 7.42], [0.58, 0.3, 6.02], [4.03, 10.78, 7.67], [8.15, 12.95, 3.45], [14.9, 9.41, 3.76], [6.96, 9.22, 1.33], [11.21, 10.98, 5.15], [0.76, 5.7, 6.7], [14.18, 7.38, 11.05], [11.25, 8.23, 1.62], [0.17, 13.41, 13.44], [3.08, 5.87, 3.65], [3.79, 10.58, 3.68], [10.48, 0.39, 13.68], [4.79, 12.62, 1.41], [14.37, 4.7, 10.37], [6.16, 6.35, 11.63], [12.25, 4.26, 8.53], [6.03, 6.09, 7.96], [5.43, 10.42, 12.82], [9.71, 10.92, 9.11], [14.48, 10.04, 14.66], [14.72, 3.39, 3.76], [4.92, 12.81, 5.94], [2.12, 4.65, 1.39], [4.46, 3.5, 4.39]]}}, "density": {"method": "The volume that VASP's r²SCAN+rVV10 gave after the learned potential's quench.", "known_error": "It was about 4% under the measured density in 32 chalcogenide glasses and films.", "g_per_cm3": 5.44}, "thermal_conductivity": {"method": "Calculated by the harmonic theory of Allen and Feldman, in r²SCAN+rVV10 without spin, by our plane-wave PAW DFT code. That relaxed the cell's atoms again at its volume, to 0.003 eV/Å, and found its force constants by perturbation theory, at 300 eV and Γ. They were interpolated to 4×4×4 wavevectors, with the long-ranged forces of the Born charges. A mode's diffusivity sums its couplings to the others by the heat flux, and we gave that sum's delta function a Gaussian's standard deviation of 0.27 meV, which is four spacings of the lower half of the modes. The modes have Bose–Einstein statistics, and the structure is frozen at every temperature. Anharmonicity, the long free paths of sound waves, any electrons' heat and a film's interfaces are left out.", "known_error": "It usually reads low, and it failed its check on changes. For about 35 chalcogenide glasses and films at room temperature, it gave a median of about 0.75 of the measured value, and 0.6 to 1.15 for eight in ten. Most bulk selenides read about 0.7, as did Ge₂Sb₂Te₅, the best-measured film, while one laboratory's films and two Te-rich glasses mostly read high. It followed the changes among bulk Ge–Ga–Se glasses, but among like tellurides it did worse than assuming none. Other temperatures are unchecked, and many such glasses soften or crystallise below 600 K.", "at_300_k_w_per_m_k": 0.13, "along_x_y_and_z_at_300_k_w_per_m_k": [0.133, 0.132, 0.124], "by_temperature_w_per_m_k": {"100 K": 0.123, "150 K": 0.127, "200 K": 0.129, "250 K": 0.129, "300 K": 0.13, "400 K": 0.13, "500 K": 0.13, "600 K": 0.13}}, "dielectric_response": {"method": "Perturbation theory in r²SCAN+rVV10 by our DFT code, on one shifted k-point, with the ions' part from the harmonic modes at Γ. One soft mode can dominate that part in a cell.", "known_error": "These weren't checked against measurements, and defect levels in a quenched cell's gap can inflate them. In 99 chalcogenide cells the electronic constant was a median 6% above that of a method in VASP, and the static one 9%. In this cell, the program warned that the k-points may be too few for this response.", "electronic_dielectric_constant": 18.6, "static_dielectric_constant": 35.0, "mean_born_charges_e": {"Ge": 2.14, "Te": -0.75}}, "run_times": ["r²SCAN+rVV10 relaxation, perturbation theory with a field and Allen–Feldman sums in our DFT code (100 atoms): 3,620 s on 16 vCPUs (AMD EPYC)."]}